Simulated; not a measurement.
{"formula": "Na2CdUTe4", "space_group": "P2/m", "property": "relaxed structure and formation energy", "method": {"name": "r²SCAN+rVV10", "program": "dft", "known_error": "On compounds of Pa to Cm in our tests, with or without rVV10, it missed over 50 measured formation enthalpies by 0.07 to 0.08 eV per atom and 147 volumes by 2.2% on average. Its competing phases and elements may have used any of our builds. Put on one zero, their energies agreed within 0.13 meV per atom in nine of ten, but about one magnetic run in fifty ended in another state."}, "notes": ["A learned potential took the relaxation's first steps, and DFT finished it. No distortion of lower symmetry was looked for, except any that an order of spins or orbitals brings, so the crystal may be unstable against one.", "The values with spin–orbit coupling rest on a further run, with no atom moved and the spins started along c. All the others leave it out. With Pa to Cm we haven't tested the coupling's effect on the formation energy against measurement, and it can differ much between functionals and between programs.", "The hull is built from a list of measured and predicted phases of these elements, in the same method. Most of those were relaxed by a learned potential and then loosely by DFT, which in a few left the potential's cell as it was.", "In our tests the cohesive energies of Th to Cm missed by up to 1 eV per atom.", "A label such as Na1 counts that element's sites, in the structure's order.", "The formation energy is relative to bcc Na, hcp Cd, α-U and trigonal Te.", "Our list of phases has no other structure of this formula, so none was compared.", "A partly filled 5f shell has several states in r²SCAN, and a calculation can end in one that is up to 0.1 eV per atom above the lowest, with another gap and another ranking of the magnetic orders.", "The moments on uranium are the spins alone, without the orbital moment, which opposes the spin and is usually as large or larger. The real moments on uranium, and their order, may be quite different, or they may vanish.", "Uranium has no stable isotope, so this crystal is radioactive.", "Its gap is called direct or indirect in the zone of the magnetic cell, which is 4 times as large as the crystal's primitive cell and folds its bands.", "With moments on an open 5f shell, the gap in r²SCAN+rVV10 was typically one to two thirds of HSE06's in our tests, both without spin–orbit coupling, which may narrow them.", "r²SCAN+rVV10 can choose the wrong magnetic order, or give one to a crystal that really has none."], "caution": "Some of these results are doubtful; see the notes after them.", "values": {"formation_energy_eV_per_atom": -0.924, "energy_above_hull_meV_per_atom": 48, "cohesive_energy_eV_per_atom": 3.38, "band_gap_eV": 0.69, "gap_is_direct": false, "least_direct_gap_eV": 0.75, "density_g_per_cm3": 6.1, "volume_Å3_per_atom": 30.85, "magnetic_order": "antiferromagnetic", "kind_of_order_is_decided_in_this_method": true, "net_moment_μB_per_formula_unit": 0.0, "formation_energy_with_spin_orbit_eV_per_atom": -0.922, "band_gap_with_spin_orbit_eV": 0.59, "dimensions_of_bonding": 3, "is_polar": false, "nearest_neighbours_Å": {"Cd–Te": 3.02, "U–Te": 3.06, "Na–Te": 3.15}, "neighbours": {"Na1": "6 Te (4 at 3.18 and 2 at 3.25 Å) [NaTe₆ octahedron, angles 86 to 94°]", "Na2": "6 Te (2 at 3.15 and 4 at 3.25 Å) [NaTe₆ octahedron, angles 85 to 95°]", "Cd": "6 Te (4 at 3.02 and 2 at 3.15 Å) [CdTe₆ octahedron, angles 86 to 94°]", "U": "6 Te (2 at 3.06 and 4 at 3.08 Å) [UTe₆ octahedron]", "Te1": "2 Cd at 3.02 Å, 1 U at 3.06 Å and 3 Na at 3.25 Å", "Te2": "2 U at 3.08 Å, 3 Na (1 at 3.15 and 2 at 3.18 Å) and 1 Cd at 3.15 Å"}, "lowest_mixture_of_other_formulas": [{"formula": "Na2UTe3", "space_group": "C2/m", "share_of_atoms": 0.75, "formation_energy_eV_per_atom": -1.124, "structure_is_by_analogy": true}, {"formula": "CdTe", "space_group": "F-43m", "share_of_atoms": 0.25, "formation_energy_eV_per_atom": -0.517, "structure_is_from": "the Materials Project"}], "energy_above_that_mixture_meV_per_atom": 48}, "structure": {"cell": {"a": 7.542, "b": 4.415, "c": 7.871, "beta": 109.64}, "sites": [["Na", "1a", 0, 0, 0], ["Na", "1e", 0.5, 0.5, 0], ["Cd", "1f", 0, 0.5, 0.5], ["U", "1g", 0.5, 0, 0.5], ["Te", "2m", 0.239, 0, 0.7245], ["Te", "2n", 0.2586, 0.5, 0.2578]], "relaxed_in": "r²SCAN+rVV10", "before_relaxation": {"source": "a calculated one from the Alexandria database", "space_group": "P2/m", "cell": {"a": 7.701, "b": 4.411, "c": 7.988, "beta": 109.84}, "sites": [["Na", "1a", 0, 0, 0], ["Na", "1e", 0.5, 0.5, 0], ["Cd", "1f", 0, 0.5, 0.5], ["U", "1g", 0.5, 0, 0.5], ["Te", "2m", 0.2383, 0, 0.7183], ["Te", "2n", 0.2662, 0.5, 0.26]]}}, "notes_on_the_results": {"notes": ["Through its 6 Te, Na1 shares edges with 6 Na, 4 Cd and 2 U, and corners with 6 U. Through its 6 Te, Na2 shares edges with 6 Na, 2 Cd and 4 U, and corners with 6 Cd. Through its 6 Te, Cd shares edges with 6 Na, 2 Cd and 4 U, and corners with 6 Na. Through its 6 Te, U shares edges with 6 Na, 4 Cd and 2 U, and corners with 6 Na.", "In its magnetic order, a distortion strains the crystal by up to 0.5% and shifts atoms by up to 0.02 Å, which is averaged out in the structure that is given.", "Spin–orbit coupling changes the gap by at most a third, and on average narrows the direct gaps by under a third of the least one, so the bands are taken not to be inverted by it. Its band edges weren't searched for again with spin–orbit coupling, so its gap with that may be too wide."]}, "run_times": {"relaxation_and_ground_state": ["The learned potential PET-OMat, first guess at the structure, which DFT may not use (8 atoms): 10 s on 4 vCPUs (AMD EPYC).", "r²SCAN+rVV10 single point, 2 runs (8 atoms): 21 s (36 k-points, spin-polarised) and 26 s (140 k-points, light settings) on 4 vCPUs (Intel Xeon).", "r²SCAN+rVV10 single point, 15 runs (spin-polarised): from 5 s (8 atoms, 140 k-points, light settings) to 3.3 min (32 atoms, 32 k-points, light settings) on 16 vCPUs, summing to 13 min.", "r²SCAN+rVV10 relaxation (8 atoms, 144 k-points, spin-polarised, 7 steps): 4.7 min on 16 vCPUs (Intel Xeon).", "r²SCAN+rVV10 relaxation (32 atoms, 24 k-points, spin-polarised, 6 steps): 43 min on 32 vCPUs (Intel Xeon).", "r²SCAN+rVV10 relaxation, with its SCF unconverged (32 atoms, 24 k-points, spin-polarised): 13 min on 16 vCPUs (Intel Xeon).", "r²SCAN+rVV10 single point with band energies, 4 runs (32 atoms, spin-polarised): from 37 s (18 k-points, bands at 12 k-points) to 14 min (120 k-points, bands at 113 k-points) on 16 vCPUs, summing to 21 min.", "r²SCAN+rVV10+SOC single point with band energies (32 atoms, 18 k-points, bands at 12 k-points): 4.0 min on 16 vCPUs (AMD EPYC).", "Together these used 38 vCPU-hours."]}}